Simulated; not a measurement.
{"formula": "SrLa2Ru", "space_group": "P-3m1", "property": "optical response and colour of a metal", "method": {"name": "r²SCAN", "program": "dft", "known_error": "In our tests on 21 metals, its reflectance near 633 nm missed the measured one by 4 percentage points in the median, but by 19 to 28 in copper, TiN and AuAl₂, and in an earlier test by 38 in VN."}, "notes": ["The spectrum is that of independent particles, without local fields or spin–orbit coupling. The free electrons' damping isn't calculated, but taken as 0.1 eV. The transitions between bands are smeared by 0.1 eV, and their lifetimes, which would smooth peaks and dips, are left out.", "A reflectance is a flat surface's at normal incidence, and the colour is that of its mirror reflection in daylight. They and ε are means over polarisations. The film is free-standing and has that mean ε, and the sunlight is AM1.5G. The sphere is far smaller than the wavelength, and a value for a range is a mean over photon energy. The dip is the lowest clear local minimum from 390 to 750 nm, and its place is only rough.", "These are the figures of the magnetic order that is given, and can change much with that order. The plasma energy and colour can be far off if the moments are false. r²SCAN misplaces the f levels of La, so the transitions from or to them are unreliable.", "The lowest plasmon is taken as the first energy at which ε₁ rises through zero with an ε₂ under 2, or under 5 if that zero is sharp. The strongest peak of energy loss can lie far higher. Over 8 eV ε₁ often grazes zero, so the plasmon can be many eV wide, and another zero could have counted. Its energy hasn't been tested against measurement."], "caution": "The crystal's structure or ground state is in some doubt; see the notes after the results.", "values": {"unscreened_plasma_energy_of_free_electrons_eV": 2.42, "least_unscreened_plasma_energy_over_polarisations_eV": 2.28, "polarisation_of_plasmon_and_onset": "none, as they are those of the mean ε", "lowest_plasmon_eV": 9.67, "interband_onset_eV": null, "reflectance_percent": {"450 nm": 47, "550 nm": 51, "633 nm": 52, "650 nm": 52}, "permittivity_at_633_nm": {"ε1": -0.03, "ε2": 17}, "dip_in_reflectance": {"wavelength_nm": 430, "reflectance_percent": 44}, "interband_ε2": {"0.5 eV": 57, "0.75 eV": 33, "1 eV": 21, "1.25 eV": 18, "1.5 eV": 18, "2 eV": 17, "3 eV": 13, "5 eV": 4.1}, "plasmonic_quality_−ε1/ε2_at_633_nm": 0.0, "colour_CIELAB": {"L*": 77, "a*": -2, "b*": 3, "C*": 4}, "sunlight_absorbed_by_an_opaque_piece_percent": 47, "daylight_through_a_10_nm_film_percent": 28, "width_of_hyperbolic_range_eV": 0.0, "absorption_of_a_small_sphere_in_water_um2_per_um3": {"400 to 700 nm": 19, "700 to 1350 nm": 6.5}, "mean_interband_ε2_from_800_to_2500_nm": 27}, "structure": {"cell": {"a": 4.227, "c": 9.817}, "sites": [["Sr", "1a", 0, 0, 0], ["La", "2d", "1/3", "2/3", 0.3517], ["Ru", "1b", 0, 0, 0.5]], "relaxed_in": "r²SCAN", "starting_structure": "a calculated one from the Alexandria database"}, "ground_state": {"method": "r²SCAN", "program": "dft", "energy_above_hull_meV_per_atom": 64, "magnetic_order": "ferromagnetic"}, "notes_on_the_results": {"notes": ["The free electrons' plasma energy is 2.42 eV (2.5 across c and 2.3 along c). The mean ε₁ first rises through zero at 1.10 eV, but with an ε₂ of 19 that is too damped to count as a plasmon. The lowest zero that is sharp, or has little loss, is the plasmon at 9.67 eV.", "Up to 8 eV, the mean ε₂ of the transitions between bands has a local peak of 4.3 at 5.9 eV. It is already over 1 at 0.3 eV, the lowest energy that is looked at, so no onset is given. A clear window, in which it stays under 1 just above the plasmon, is looked for only where the plasmon lies under 5 eV.", "At 633 nm, by axis, ε is −1.1 + 17i across c and 2.2 + 18i along c. Depending on the polarisation, it reflects 53% across c and 50% along c, a contrast of 3 points.", "The absorption of a small sphere of it in water has no strong, clear peak between 0.5 and 5 eV, but rises to 123 μm² per μm³ by 5 eV. The sphere's plasmon needs ε₁ near −3.5 and a small ε₂.", "From 1.77 eV to 2.13 eV, ε₁ is negative for one polarisation and positive for another, and that is the widest of several such stretches. But to count as hyperbolic it has to be larger in size than ε₂ in both, and no such range is 0.05 eV wide. Within that stretch it comes nearest at 2.00 eV, where ε is −1.1 + 17i across c and 2.1 + 18i along c.", "The remaining notes are on the crystal's structure and ground state.", "DFT often gives a metal weak moments that the real one lacks, so this one's may not be real."]}, "run_times": {"this_property": ["r²SCAN single point with independent-particle optics (4 atoms, 1,701 k-points, 100 bands, k·p interpolation between the k-points, spin-polarised): 54 s on 16 vCPUs (AMD EPYC)."]}}